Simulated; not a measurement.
{"formula": "Ca3Cd3CoO8", "space_group": "R-3m", "property": "electric field gradients and quadrupole couplings", "method": {"name": "r²SCAN+U (U = 2.3 eV on Co)", "program": "dft", "known_error": "In our tests on 74 crystals, none a known magnet or with a U, 83 quadrupole couplings lay typically 10% from the measured ones, but small ones can be far off, and in four salts with nearly degenerate d orbitals Fe's Mössbauer splittings were mostly 1.6 to 3 times too large."}, "notes": ["The gradients are for atoms at rest. Vzz is the tensor's principal value of largest size. A coupling is the size of eQVzz/h, for the isotope's tabulated quadrupole moment Q (Stone, IAEA, INDC(NDS)-0833, 2021). A site's number counts its element's sites in the structure's order.", "The gradients are those of the magnetic state, whose order, uneven filling of the orbitals or slight distortion can give a site a gradient or an asymmetry that the structure's symmetry forbids. Where it makes a site's atoms differ, the largest is given. An NQR line leaves out the hyperfine field of that order, which would split it.", "The remaining notes are on the crystal's structure and ground state.", "In our tests on oxides, the gap in r²SCAN with a U missed measured ones by 0.5 eV on average, and was about as often too wide as too narrow.", "r²SCAN+U can choose the wrong magnetic order, or give one to a crystal that really has none."], "caution": "The crystal's structure or ground state is in some doubt; see the notes after the results.", "values": {"sites": {"Ca": {"Vzz_1e21_V_per_m2": 3.85, "asymmetry": 0.57, "isotope": "43Ca", "quadrupole_coupling_size_MHz": 3.8, "highest_NQR_line_MHz": 0.787}, "Cd": {"Vzz_1e21_V_per_m2": 8.88, "asymmetry": 0.51}, "Co": {"Vzz_1e21_V_per_m2": 14.1, "asymmetry": 0.0, "Vzz_axis": "along c", "isotope": "59Co", "quadrupole_coupling_size_MHz": 143, "highest_NQR_line_MHz": 30.7}, "O1": {"Vzz_1e21_V_per_m2": -0.25, "asymmetry": 0.01, "isotope": "17O", "quadrupole_coupling_size_MHz": 0.155, "highest_NQR_line_MHz": 0.046}, "O2": {"Vzz_1e21_V_per_m2": 8.95, "asymmetry": 0.06, "isotope": "17O", "quadrupole_coupling_size_MHz": 5.54, "highest_NQR_line_MHz": 1.66}}}, "structure": {"cell": {"a": 6.603, "c": 15.938}, "sites": [["Ca", "9d", 0.5, 0, 0.5], ["Cd", "9e", 0.5, 0, 0], ["Co", "3a", 0, 0, 0], ["O", "6c", 0, 0, 0.2492], ["O", "18h", 0.1394, 0.8606, 0.0694]], "relaxed_in": "r²SCAN+U (U = 2.3 eV on Co)", "starting_structure": "a calculated one from the Alexandria database"}, "ground_state": {"method": "r²SCAN+U", "program": "dft", "energy_above_hull_meV_per_atom": 55, "magnetic_order": "antiferromagnetic"}, "notes_on_the_results": {"notes": ["By Löwdin's projections, Co's d orbitals hold 7.05 electrons, and dxy + dx²−y² − (dxz + dyz)/2 − dz² is +0.45, with z along the axis of Vzz. These counts move charge from anions to cations, so they compare only between sites with like neighbours, and to about 0.03 electron. A positive imbalance makes Vzz more positive, but uneven p orbitals, which aren't counted, often outweigh it.", "The remaining notes are on the crystal's structure and ground state.", "The electrons with a U may settle in several states, and this is the lowest that a search found in this cell."]}, "run_times": {"this_property": ["r²SCAN+U single point with electric field gradients (30 atoms, 108 k-points, spin-polarised): 73 s on 16 vCPUs (Intel Xeon).", "r²SCAN+U single point (30 atoms, 108 k-points, spin-polarised): 74 s on 16 vCPUs (Intel Xeon).", "Together these used 39 vCPU-minutes."]}}